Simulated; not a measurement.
{"formula": "CsErCdTe3", "space_group": "Cmcm", "property": "electronic permittivity and Born charges", "method": {"name": "HSE06 perturbation theory, with the ions held, on the structure from r²SCAN+rVV10", "program": "our DFT code", "known_error": "In our tests of HSE06 on 19 crystals without moments, the electronic permittivity was typically 2% from the measured one, and at worst 35% too low, but no tested crystal had 4f in the core."}, "notes": ["The structure's stability wasn't tested in HSE06.", "The values leave out spin–orbit coupling.", "The remaining notes are on the crystal's structure and ground state.", "Er is calculated as trivalent, with its 4f electrons held in the core, so their moment and levels are left out. Its PAW file is pslibrary's, regenerated with an added f projector that was set by agreement with VASP.", "The gap in r²SCAN+rVV10 is typically 20 to 30% too narrow, by our tests.", "With spin–orbit coupling a gap in r²SCAN+rVV10 is usually too narrow, so it needn't be nearer the real one than the gap without.", "The ground state's values with spin–orbit coupling are our DFT code's without it, plus the changes that VASP finds in r²SCAN, since our DFT code can't add it with our PAW files that hold 4f electrons in the core."], "caution": "Some of these results are doubtful; see the notes after them.", "values": {"electronic_permittivity": null, "refractive_index": null, "principal_refractive_indices": null, "birefringence": null, "reflectance_below_the_gap": null, "electronic_polarisability_Å3_per_formula_unit": null, "electronic_permittivity_tensor": null, "born_charges_e": null}, "structure": {"cell": {"a": 4.465, "b": 16.732, "c": 11.707}, "sites": [["Cs", "4c", 0, 0.2511, 0.25], ["Er", "4a", 0, 0, 0], ["Cd", "4c", 0, 0.5416, 0.25], ["Te", "4c", 0, 0.9362, 0.25], ["Te", "8f", 0, 0.3762, 0.5435]], "relaxed_in": "r²SCAN+rVV10", "starting_structure": "a measured one from the Crystallography Open Database"}, "ground_state": {"method": "r²SCAN+rVV10", "program": "our DFT code", "energy_above_hull_meV_per_atom": 0, "magnetic_order_without_4f_moments": "none"}, "notes_on_the_results": {"notes": ["The field's first k-mesh was too coarse, so HSE06's response is from a finer one.", "The numbers that follow are only as calculated, and are too unsure to count as results. The response to a field didn't converge with the k-points of our usual mesh, nor with those of a finer one.", "Electronic permittivity ε∞, with the ions held: 6.35 along a, 4.75 along b and 6.62 along c, with a mean of 5.90. Well below the gap and above the vibrations, the mean gives a refractive index of 2.430, and the birefringence is 0.394.", "Born charges in e, as means over directions: Cs +1.46 (principal values +1.12, +1.33 and +1.92), Er +3.48 (principal values +1.70, +4.30 and +4.43), Cd +1.56 (principal values +0.83, +1.87 and +1.98), Te1 −2.20 (principal values −3.18, −2.19 and −1.24), Te2 −2.15 (principal values −2.62, −2.21 and −1.61).", "The remaining notes are on the crystal's structure and ground state.", "The ground state's band edges weren't searched for again with spin–orbit coupling, so its gap with that may be too wide."]}, "run_times": {"this_property": ["Our DFT code, HSE06 single point (12 atoms, 12 k-points): 81 s on 16 vCPUs (AMD EPYC).", "Our DFT code, HSE06 DFPT permittivity and Born charges with their ground state, 2 runs (12 atoms): 14 min (12 k-points) and 6.4 h (60 k-points) on 32 vCPUs (AMD EPYC).", "Our DFT code, r²SCAN DFPT permittivity and Born charges with their ground state (12 atoms, 12 k-points): 5.8 min on 4 vCPUs (AMD EPYC).", "Our DFT code, r²SCAN DFPT permittivity and Born charges with their ground state, 2 runs (12 atoms): 3.3 min (48 k-points, 256-point k-mesh for the field's response in a reduced basis) and 3.8 min (60 k-points) on 16 vCPUs (AMD EPYC).", "Together these used 215 vCPU-hours."]}}